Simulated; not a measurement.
{"formula": "AgSc(SeO4)2", "space_group": "R-3", "property": "band gap", "method": {"name": "HSE06, without phonons or spin–orbit coupling, but for the values that name the coupling", "program": "dft", "known_error": "In our tests on crystals other than halides to which it gave 4 to 6 eV, HSE06 missed 14 measured band gaps by 0.4 eV on average, nearly always too narrow, and 28 edges of absorption by as much, either way."}, "notes": ["Coordinates of k are in the reciprocal axes of the conventional cell."], "structure": {"cell": {"a": 5.018, "c": 21.956}, "sites": [["Ag", "3a", 0, 0, 0], ["Sc", "3b", 0, 0, 0.5], ["Se", "6c", 0, 0, 0.2497], ["O", "6c", 0, 0, 0.3233], ["O", "18f", 0.0179, 0.3642, 0.8902]], "relaxed_in": "r²SCAN", "starting_structure": "a calculated one from the Alexandria database"}, "values": {"band_gap_eV": 4.63, "gap_type": "indirect", "valence_top_at": "zone-boundary point k = (0.5, 0, 0.5)", "conduction_bottom_at": "Γ", "least_direct_gap_eV": 4.84, "least_direct_gap_at": "Γ", "band_gap_with_spin_orbit_eV": 4.56}, "ground_state": {"method": "r²SCAN", "program": "dft", "energy_above_hull_meV_per_atom": 43, "band_gap_eV": 3.3, "magnetic_order": "none"}, "notes_on_the_results": {"notes": ["The gap with spin–orbit coupling is HSE06's, less the 0.07 eV that the coupling takes from the gap in r²SCAN on this structure."]}, "run_times": {"this_property": ["HSE06 single point (12 atoms, 32 k-points): 7 s on 16 vCPUs (Intel Xeon).", "r²SCAN+SOC single point with band energies (12 atoms, 81 k-points, with a search for the band edges over many further k-points): 12 s on 16 vCPUs (Intel Xeon).", "Together these used 5.1 vCPU-minutes.", "Of these, the runs added for a study of the band edges with spin–orbit coupling (methods run: r²SCAN+SOC) used 3.2 vCPU-minutes.", "A calculation may also rest on runs that weren't added for it."]}}